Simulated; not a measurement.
{"formula": "C11H8FN3O", "space_group": "Pc", "property": "Bader charges", "method": {"name": "r²SCAN+rVV10, with Bader's analysis of the density", "program": "our DFT code", "known_error": "In our tests on over 100 crystals, our DFT code's and VASP's mean charges of an element differed by 0.01 e in the median, and by about 0.3 e at most, in perchlorates, where our DFT code's match a calculation with all the electrons."}, "notes": ["Sites are numbered by element in the order of the structure's list, and are given only where an element's atoms differ by 0.05 e or more.", "A Bader charge is not an oxidation state: in a salt it's usually smaller, and in an alloy it also counts how the atoms share the space.", "Our own script averages the atoms' charges, and gives any maximum of the density on a bond between two like atoms of a non-metal or metalloid to those atoms.", "The remaining notes are on the crystal's structure and ground state.", "In a crystal of molecules, the gap in r²SCAN+rVV10 was typically 35 to 45% narrower than by G₀W₀ in our tests."], "values": {"mean_charges_e": {"C": 0.42, "H": 0.15, "O": -1.23, "N": -1.3, "F": -0.7}, "charges_of_unlike_sites_e": {"C1": 1.53, "C2": 0.54, "C3": 0.57, "C4": 0.56, "C5": 0.57, "C6": 0.01, "C7": 0.42, "C8": -0.01, "C9": 0.04, "C10": -0.01, "C11": 0.39, "H1": 0.12, "H2": 0.11, "H3": 0.1, "H4": 0.09, "H5": 0.07, "H6": 0.12, "H7": 0.1, "H8": 0.49, "N1": -1.28, "N2": -1.27, "N3": -1.34}, "mean_basin_volumes_Å3": {"C": 9.2, "H": 5.6, "O": 17.8, "N": 15.2, "F": 15.2}}, "structure": {"cell": {"a": 11.673, "b": 3.68, "c": 10.72, "beta": 100.8}, "sites": [["C", "2a", 0, -0.0012, 0], ["C", "2a", 0.1212, 0.1314, 0.4982], ["C", "2a", 0.1854, 0.2931, 0.6068], ["C", "2a", 0.273, 0.2078, 0.3959], ["C", "2a", 0.3372, 0.3691, 0.5045], ["C", "2a", 0.5842, 0.3433, 0.7701], ["C", "2a", 0.6256, 0.1639, 0.8823], ["C", "2a", 0.6663, 0.4551, 0.6994], ["C", "2a", 0.7418, 0.0922, 0.9285], ["C", "2a", 0.7839, 0.3851, 0.7398], ["C", "2a", 0.8219, 0.1998, 0.8539], ["H", "2a", 0.148, 0.3234, 0.6915], ["H", "2a", 0.3097, 0.1771, 0.3105], ["H", "2a", 0.4252, 0.4646, 0.5058], ["H", "2a", 0.4916, 0.3943, 0.7403], ["H", "2a", 0.6378, 0.3976, 0.112], ["H", "2a", 0.7681, 0.0544, 0.5163], ["H", "2a", 0.847, 0.4742, 0.6838], ["H", "2a", 0.9844, 0.0959, 0.8117], ["O", "2a", 0.962, 0.0013, 0.0995], ["N", "2a", 0.1647, 0.0907, 0.3923], ["N", "2a", 0.2936, 0.4137, 0.6099], ["N", "2a", 0.9404, 0.1079, 0.8853], ["F", "2a", 0.5466, 0.0443, 0.9516]], "relaxed_in": "r²SCAN+rVV10", "starting_structure": "a measured one from the Crystallography Open Database"}, "ground_state": {"method": "r²SCAN+rVV10", "program": "our DFT code", "energy_above_hull_meV_per_atom": 279, "magnetic_order": "none"}, "notes_on_the_results": {"notes": ["The remaining notes are on the crystal's structure and ground state.", "Its volume ends 5% smaller than in the measured structure from which it began. The calculation leaves out thermal and zero-point expansion."]}, "run_times": {"this_property": ["Our DFT code, r²SCAN+rVV10 single point with Bader charges (48 atoms, 90 k-points): 29 s on 16 vCPUs (AMD EPYC)."]}}